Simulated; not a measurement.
{"formula": "Mn2Pd8S", "space_group": "Immm", "property": "magnetic ground state among collinear orders", "method": {"name": "r²SCAN", "program": "dft", "known_error": "On metals of V to Ni other than oxides and halides in our tests, it told rightly whether a magnet has a net moment or is an antiferromagnet in 82 of 96, made strong magnets' net moments 14% too large on average, and gave moments to 13 of 22 that have no magnetic order. Its competing phases and elements may have used any of our builds. Put on one zero, their energies agreed within 0.13 meV per atom in nine of ten, but about one magnetic run in fifty ended in another state."}, "notes": ["The moments are spins alone, and a site's is that within a sphere whose radius is about 0.4 of its atom's shortest bond.", "A label such as Pd2 counts that element's sites, in the structure's order.", "Plain r²SCAN's moments in the antiferromagnetic metals that we tested were about right where the measured ones are large, but 1 to 2 μB too high where those are about 2 μB or less. Plain r²SCAN also gives moments, small or large, to many metals that have no magnetic order."], "caution": "Some of these results are doubtful; see the notes after them.", "structure": {"cell": {"a": 4.489, "b": 5.599, "c": 13.278}, "sites": [["Mn", "4i", 0, 0, 0.1874], ["Pd", "4g", 0, 0.246, 0], ["Pd", "4j", 0.5, 0, 0.3111], ["Pd", "8l", 0, 0.2577, 0.3666], ["S", "2c", 0.5, 0.5, 0]], "relaxed_in": "r²SCAN", "starting_structure": "a calculated one from the Alexandria database"}, "values": {"magnetic_order": "antiferromagnetic", "kind_of_order_is_decided_in_this_method": true, "net_moment_μB_per_formula_unit": 0.0, "site_moments_μB": {"Mn": [4.23, -4.23], "Pd2": [0.16, -0.16], "Pd3": [0.11, -0.11]}, "list_of_orders": [{"order": "the ground state's order (spins opposed in none of the Mn–Mn pairs at 3.95 Å, none at 4.48 Å and all at 4.99 Å)", "energy_meV_per_magnetic_atom": -14.9}, {"order": "spins opposed in half of the Mn–Mn pairs at 3.95 Å, none at 4.48 Å and all at 4.99 Å", "energy_meV_per_magnetic_atom": -14.3}, {"order": "spins opposed in half of the Mn–Mn pairs at 3.95 Å, all at 4.48 Å and none at 4.99 Å", "energy_meV_per_magnetic_atom": -7.6}, {"order": "spins opposed in half of the Mn–Mn pairs at 3.95 Å, none at 4.48 Å and none at 4.99 Å", "energy_meV_per_magnetic_atom": -5.1}, {"order": "parallel spins", "energy_meV_per_magnetic_atom": 0}, {"order": "spins opposed in all of the Mn–Mn pairs at 3.95 Å, none at 4.48 Å and all at 4.99 Å", "energy_meV_per_magnetic_atom": 1.8}]}, "ground_state": {"method": "r²SCAN", "program": "dft", "energy_above_hull_meV_per_atom": 49}, "notes_on_the_results": {"notes": ["By their coarse meshes of k-points, the list's energies can be several meV off.", "Another structure of this formula, one built by analogy with a form of Pd₈In₂Se, in space group P4/mmm, lies 48 meV per atom below the crystal.", "Spins are parallel out to 4.49 Å, and opposed in all of the Mn–Mn pairs at 4.98 Å and in none at 5.60 Å. The spins form (001) layers 1.7 to 5.0 Å apart, two up and two down.", "This is the lowest state found from ten collinear starts. The list's distances and energies, per Mn, are from rougher runs with fewer k-points, on the structure relaxed from parallel spins. With the two compared states relaxed and with the full k-points, this state lies 15.2 meV per Mn below parallel spins. The list leaves out further states, from −3.1 up.", "By our own fit to the orders' energies, the couplings compete. So a non-collinear order, which this search leaves out, may be lower."]}}